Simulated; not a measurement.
{"formula": "NaAg5F8", "space_group": "C2", "property": "magnetic ground state among collinear orders", "method": {"name": "r²SCAN", "program": "dft", "known_error": "On insulators without a U in our tests, it told rightly whether a magnet has a net moment or is an antiferromagnet in 124 of 135, missed measured ordered moments by 0.4 μB on average, and gave an order to 9 of 22 that really have none. Its competing phases and elements may have used any of our builds. Put on one zero, their energies agreed within 0.13 meV per atom in nine of ten, but about one magnetic run in fifty ended in another state."}, "notes": ["The moments are spins alone, and a site's is that within a sphere whose radius is about 0.4 of its atom's shortest bond.", "A label such as Ag2 counts that element's sites, in the structure's order."], "caution": "Some of these results are doubtful; see the notes after them.", "values": {"magnetic_order": "antiferromagnetic", "kind_of_order_is_decided_in_this_method": false, "net_moment_μB_per_formula_unit": 0.0, "site_moments_μB": {"Ag2": [0.47, -0.47], "F1": [0.07, -0.07], "F3": [0.09, -0.09], "F2": [0.08, -0.08], "F4": [0.1, -0.1]}, "list_of_orders": [{"order": "parallel spins", "energy_meV_per_magnetic_atom": 0}, {"order": "spins opposed in half of the Ag–Ag pairs at 3.47 Å, half at 3.51 Å, all at 3.77 Å, half at 4.65 Å and half at 4.68 Å", "energy_meV_per_magnetic_atom": 30}, {"order": "spins opposed in half of the Ag–Ag pairs at 3.47 Å, all at 3.51 Å, half at 3.77 Å, none at 4.65 Å and half at 4.68 Å", "energy_meV_per_magnetic_atom": 31}, {"order": "spins opposed in half of the Ag–Ag pairs at 3.47 Å, all at 3.51 Å, half at 3.77 Å, half at 4.65 Å and half at 4.68 Å", "energy_meV_per_magnetic_atom": 33}, {"order": "spins opposed in all of the Ag–Ag pairs at 3.47 Å, all at 3.51 Å, none at 3.77 Å, all at 4.65 Å and all at 4.68 Å", "energy_meV_per_magnetic_atom": 67}]}, "structure": {"cell": {"a": 9.962, "b": 6.89, "c": 6.957, "beta": 129.02}, "sites": [["Na", "2a", 0, 0, 0], ["Ag", "2b", 0, 0.1627, 0.5], ["Ag", "4c", 0.1368, 0.5803, 0.8944], ["Ag", "4c", 0.241, 0.8415, 0.5693], ["F", "4c", 0.0655, 0.2744, 0.8646], ["F", "4c", 0.0822, 0.8821, 0.7763], ["F", "4c", 0.1624, 0.6443, 0.219], ["F", "4c", 0.1987, 0.5282, 0.6561]], "relaxed_in": "r²SCAN", "starting_structure": "a calculated one from the Alexandria database"}, "ground_state": {"method": "r²SCAN", "program": "dft", "energy_above_hull_meV_per_atom": 12}, "notes_on_the_results": {"notes": ["By their coarse meshes of k-points, the list's energies can be several meV off.", "The crystal's relaxation began in space group I-4 with 14 atoms in the primitive cell, and didn't keep that symmetry.", "The magnetic order is undecided, since a start with parallel spins from this structure ends lower. The values are for the lowest order that the search found. Spins are opposed in all of the Ag2–Ag2 pairs at 3.82 Å and in all at 3.87 Å. The spins form alternating (1 1 −1) layers, 2.5 Å apart.", "This is the lowest state, but for one that is told of below, found from 11 collinear starts. The list's distances and energies, per magnetic atom, are from rougher runs with fewer k-points, on the structure relaxed from parallel spins. The order that ends lowest has all at 3.77 Å opposed. With the two compared states relaxed and with the full k-points, this state lies 93 meV per magnetic atom below parallel spins. The list leaves out further states, from +42 up. The atoms that count as magnetic here are 2/5 of the Ag.", "This order ends lower than any in the list, after a relaxation that strains the crystal by up to 8.9% and shifts atoms by up to 0.32 Å.", "A start with parallel spins that is relaxed from this order's structure ends 3.1 meV per magnetic atom below it, whether or not its spins stayed parallel, which leaves the order in doubt. So the larger difference holds a change of structure, and isn't only a coupling of the spins.", "Without a U, the gap in r²SCAN of a compound with moments on an open d shell can be several times too narrow."]}}